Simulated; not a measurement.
{"formula": "La3Ir8Sn", "space_group": "R3m", "property": "plasma frequency and Fermi velocity", "method": {"name": "r²SCAN", "program": "The DFT code and BoltzTraP2 26.3.1", "known_error": "In our tests on 28 metals, its plasma frequencies missed the measured ones by 13% in the median and were mostly too high, most of all in the magnets Fe and FeSn, at 1.7 and 2.6 times the measured."}, "notes": ["BoltzTraP2 interpolated the bands from 663 irreducible k-points. The sums over the Fermi surface are at 300 K, without spin–orbit coupling. The plasma frequency is Drude's, unscreened. All electrons are taken to have one mean free path λ, which isn't calculated. Correlations that make electrons heavier are left out."], "structure": {"cell": {"a": 5.434, "c": 26.398}, "sites": [["La", "3a", 0, 0, 0], ["La", "3a", 0, 0, 0.1274], ["La", "3a", 0, 0, 0.5081], ["Ir", "3a", 0, 0, 0.3133], ["Ir", "3a", 0, 0, 0.8139], ["Ir", "9b", 0.166, 0.834, 0.8987], ["Ir", "9b", 0.1672, 0.8328, 0.3969], ["Sn", "3a", 0, 0, 0.6343]], "relaxed_in": "r²SCAN", "starting_structure": "a calculated one from the Alexandria database"}, "values": {"plasma_frequency_eV": 2.37, "rms_fermi_velocity_1e5_m_per_s": 2.01, "resistivity_times_mean_free_path_1e-16_ohm_m2": 19.1, "lowest_plasma_frequency_eV": 2.31, "highest_plasma_frequency_eV": 2.4, "resistivity_times_mean_free_path_along_best_axis_1e-16_ohm_m2": 18.6, "resistivity_times_mean_free_path_along_worst_axis_1e-16_ohm_m2": 20.2}, "ground_state": {"method": "r²SCAN", "program": "dft", "energy_above_hull_meV_per_atom": 83, "magnetic_order": "none"}, "notes_on_the_results": {"notes": ["The plasma frequency is 2.40 eV in the ab plane and 2.31 along c, with a root mean square of 2.37. On their own k-mesh, these sums have 1.00 states per eV and atom at the Fermi level.", "The resistivity times λ is 18.6 × 10⁻¹⁶ Ω m² in the ab plane and 20.2 along c, with a harmonic mean of 19.1."]}, "run_times": {"this_property": ["r²SCAN single point with band energies (12 atoms, 196 k-points, bands at 48 k-points): 59 s on 4 vCPUs (Intel Xeon).", "r²SCAN single point with band energies, 6 runs (12 atoms, 196 k-points): from 11 s (bands at 98 k-points) to 98 s (bands at 663 k-points) on 16 vCPUs, summing to 5.5 min.", "BoltzTraP2, band interpolation and Boltzmann transport, 4 runs (12 atoms): from 4 s (8 bands, 290 irreducible k-points) to 8 s (8 bands, 663 irreducible k-points) on 4 vCPUs (AMD EPYC), summing to 22 s.", "Together these used 93 vCPU-minutes."]}}